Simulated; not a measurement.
{"formula": "TiCrRuAl", "space_group": "F-43m", "property": "effective masses", "method": {"name": "r²SCAN without spin–orbit coupling or phonons, as the bare bands' conductivity masses, averaged over each edge's carriers at 300 K", "program": "The DFT code and BoltzTraP2 26.3.1", "known_error": "We have no test on magnets, whose masses depend strongly on the functional."}, "notes": ["The distance to the next band is the least at one k-point, among the states within 0.1 eV of the edge.", "A density-of-states mass is that of one band with both spins which would hold as many carriers.", "Spin–orbit coupling splits a degenerate valence top, and in our tests on nine cubic crystals made the holes' density-of-states mass 1.8 times lighter.", "The moments are held in their order, which a real crystal may have lost at 300 K. Another order, even of nearly the same energy, can halve or double a heavy mass.", "Coordinates of k are in the reciprocal axes of the conventional cell.", "The remaining notes are on the crystal's structure and ground state.", "r²SCAN can choose the wrong magnetic order, or give one to a crystal that really has none."], "caution": "Some of these results are doubtful; see the notes after them.", "values": {"electron_mass_mₑ": 0.88, "electron_density_of_states_mass_mₑ": 2.9, "effective_density_of_conduction_states_at_300_K_per_cm3": 1.3e+20, "conduction_bottom_at": "near k = (0.55, 0.55, 0)", "distance_to_the_next_conduction_band_of_its_spin_eV": 0.48, "distance_to_the_conduction_bottom_of_the_other_spin_eV": 0.2, "hole_mass_mₑ": 0.29, "hole_density_of_states_mass_mₑ": 0.53, "effective_density_of_valence_states_at_300_K_per_cm3": 9.8e+18, "valence_top_at": "Γ", "distance_to_the_next_valence_band_of_its_spin_eV": 0.0, "distance_to_the_valence_top_of_the_other_spin_eV": 0.64}, "structure": {"cell": {"a": 6.101}, "sites": [["Ti", "4a", 0, 0, 0], ["Cr", "4c", 0.25, 0.25, 0.25], ["Ru", "4d", 0.75, 0.75, 0.75], ["Al", "4b", 0.5, 0.5, 0.5]], "relaxed_in": "r²SCAN", "starting_structure": "a calculated one from the Open Quantum Materials Database"}, "ground_state": {"method": "r²SCAN", "program": "dft", "energy_above_hull_meV_per_atom": 0, "magnetic_order": "ferromagnetic"}, "notes_on_the_results": {"notes": ["Three bands of one spin meet at the valence top, to within 5 meV.", "The gap of these bands, 0.17 eV, is well under HSE06's, 0.66, but HSE06 can overstate the gaps of such compounds, so either may be the nearer.", "The real crystal may be a metal, without these band edges.", "The remaining notes are on the crystal's structure and ground state.", "Calculated moments can open a gap as narrow as this crystal's in one that is really a metal, as r²SCAN's do in TaSe₂, though a real gap may also be wider."]}, "run_times": {"this_property": ["r²SCAN single point with band energies, 7 runs (4 atoms, 9×9×9 k-mesh, spin-polarised): from 7 s (bands at 1 k-point) to 21 s (bands at 320 k-points) on 4 vCPUs (AMD EPYC), summing to 1.7 min.", "BoltzTraP2, band interpolation and Boltzmann transport (4 atoms, 8 bands, 635 irreducible k-points): 45 s on 4 vCPUs (Intel Xeon).", "Together these used 9.9 vCPU-minutes."]}}